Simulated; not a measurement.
{"formula": "BaZn2Sn2", "space_group": "P4/nmm", "property": "optical response and colour of a metal", "method": {"name": "r²SCAN", "program": "dft", "known_error": "In our tests on 21 metals, its reflectance near 633 nm missed the measured one by 4 percentage points in the median, but by 19 to 28 in copper, TiN and AuAl₂, and in an earlier test by 38 in VN."}, "notes": ["The spectrum is that of independent particles, without local fields or spin–orbit coupling. The free electrons' damping isn't calculated, but taken as 0.1 eV. The transitions between bands are smeared by 0.1 eV, and their lifetimes, which would smooth peaks and dips, are left out.", "A reflectance is a flat surface's at normal incidence, and the colour is that of its mirror reflection in daylight. They and ε are means over polarisations. The film is free-standing and has that mean ε, and the sunlight is AM1.5G. The sphere is far smaller than the wavelength, and a value for a range is a mean over photon energy.", "The lowest plasmon is taken as the first energy at which ε₁ rises through zero with an ε₂ under 2, or under 5 if that zero is sharp. The strongest peak of energy loss can lie far higher. Over 8 eV ε₁ often grazes zero, so the plasmon can be many eV wide, and another zero could have counted. Its energy hasn't been tested against measurement."], "structure": {"origin_choice": 2, "cell": {"a": 4.764, "c": 11.274}, "sites": [["Ba", "2c", 0.25, 0.25, 0.2421], ["Zn", "2a", 0.75, 0.25, 0], ["Zn", "2c", 0.25, 0.25, 0.6346], ["Sn", "2b", 0.75, 0.25, 0.5], ["Sn", "2c", 0.25, 0.25, 0.8722]], "relaxed_in": "r²SCAN", "starting_structure": "a measured one from the Crystallography Open Database"}, "values": {"unscreened_plasma_energy_of_free_electrons_eV": 4.65, "least_unscreened_plasma_energy_over_polarisations_eV": 1.88, "polarisation_of_plasmon_and_onset": "across c", "lowest_plasmon_eV": 11.46, "interband_onset_eV": null, "reflectance_percent": {"450 nm": 59, "550 nm": 56, "633 nm": 52, "650 nm": 51}, "permittivity_at_633_nm": {"ε1": 7.4, "ε2": 23}, "interband_ε2": {"0.5 eV": 45, "0.75 eV": 19, "1 eV": 10, "1.25 eV": 8.6, "1.5 eV": 16, "2 eV": 23, "3 eV": 18, "5 eV": 5.3}, "colour_CIELAB": {"L*": 79, "a*": -2, "b*": -3, "C*": 3}, "sunlight_absorbed_by_an_opaque_piece_percent": 42, "daylight_through_a_10_nm_film_percent": 18, "width_of_hyperbolic_range_eV": 0.32, "absorption_of_a_small_sphere_in_water_um2_per_um3": {"400 to 700 nm": 11, "700 to 1350 nm": 6.1}, "mean_interband_ε2_from_800_to_2500_nm": 16}, "ground_state": {"method": "r²SCAN", "program": "dft", "energy_above_hull_meV_per_atom": 0, "magnetic_order": "none"}, "notes_on_the_results": {"notes": ["The free electrons' plasma energy is 4.65 eV (5.5 across c and 1.9 along c). The plasmon is given for light polarised across c, where the crystal conducts best. That polarisation's ε₁ first rises through zero at 1.42 eV, but with an ε₂ of 12 that is too damped to count as a plasmon. The lowest zero that is sharp, or has little loss, is the plasmon at 11.46 eV.", "Up to 8 eV, the mean ε₂ of the transitions between bands has a local peak of 26 at 2.2 eV. For light polarised across c, the ε₂ of the transitions between bands is already over 1 at 0.3 eV, the lowest energy that is looked at, so no onset is given. A clear window, in which it stays under 1 just above the plasmon, is looked for only where the plasmon lies under 5 eV.", "At 633 nm, depending on the polarisation, it reflects 50% across c and 56% along c, a contrast of 6 points.", "Between 0.5 and 5 eV, a small sphere of it in water absorbs with its most prominent peak at 1.34 eV, where its cross-section for each volume is 9.1 μm² per μm³ and ε is −3.4 + 11i for the polarisation that absorbs most. By 5 eV that cross-section has risen further, to 94. The sphere's plasmon needs ε₁ near −3.5 and a small ε₂.", "From 0.88 eV to 1.20 eV the crystal is hyperbolic: ε₁ is negative for one polarisation and positive for another, and in both larger in size than ε₂. The loss matters least at 1.00 eV, where ε is −26 + 14i across c and 14 + 7.6i along c. Its lower end is set by the positive ε₁, where ε is 9.4 + 10i along c. Its upper end is set by the negative ε₁, where ε is −11 + 11i across c."]}, "run_times": {"this_property": ["r²SCAN single point with independent-particle optics (10 atoms, 256 k-points, 81 empty bands): 19 min on 4 vCPUs (AMD EPYC)."]}}